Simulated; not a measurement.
{"formula": "YHfNi10", "space_group": "Pmmm", "property": "relaxed structure and formation energy", "method": {"name": "r²SCAN", "program": "dft", "known_error": "On magnetic metals in our tests, it missed measured formation enthalpies by 0.08 eV per atom and volumes by 2% on average. Its competing phases and elements may have used any of our builds. Put on one zero, their energies agreed within 0.13 meV per atom in nine of ten, but about one magnetic run in fifty ended in another state."}, "notes": ["A learned potential took the relaxation's first steps, and DFT finished it. No distortion of lower symmetry was looked for, except any that an order of spins or orbitals brings, so the crystal may be unstable against one.", "The values with spin–orbit coupling rest on a further run, with no atom moved and the spins started along c. All the others leave it out.", "The hull is built from a list of measured and predicted phases of these elements, in the same method. Most of those were relaxed by a learned potential and then loosely by DFT, which in a few left the potential's cell as it was.", "In our tests the cohesive energies of 22 transition metals missed by 0.4 eV per atom on average, and a compound carries its elements' errors in proportion.", "The states at the Fermi level are averaged over about 0.1 eV.", "A label such as Ni1 counts that element's sites, in the structure's order.", "The formation energy is relative to hcp Y (ferromagnetic in r²SCAN, unlike the real metal; the moments lower that metal by about 40 meV per Y atom), hcp Hf and ferromagnetic fcc Ni.", "Our list of phases has no other structure of this formula, so none was compared."], "caution": "Some of these results are doubtful; see the notes after them.", "values": {"formation_energy_eV_per_atom": -0.278, "energy_above_hull_meV_per_atom": 34, "cohesive_energy_eV_per_atom": 5.03, "band_gap_eV": 0.0, "states_at_fermi_level_per_eV_per_atom": 0.71, "unenhanced_sommerfeld_coefficient_mJ_per_K2_per_mol_of_atoms": 1.68, "density_g_per_cm3": 9.24, "volume_Å3_per_atom": 12.8, "magnetic_order": "ferromagnetic", "kind_of_order_is_decided_in_this_method": true, "net_moment_μB_per_formula_unit": 3.45, "formation_energy_with_spin_orbit_eV_per_atom": -0.278, "band_gap_with_spin_orbit_eV": 0.0, "states_at_fermi_level_with_spin_orbit_per_eV_per_atom": 0.73, "dimensions_of_bonding": 3, "is_polar": false, "nearest_neighbours_Å": {"Ni–Ni": 2.34, "Hf–Ni": 2.67, "Y–Ni": 2.79}, "neighbours": {"Y": "18 Ni at 2.79 to 3.13 Å", "Hf": "18 Ni at 2.67 to 3.08 Å", "Ni1": "8 Ni (4 at 2.34 and 4 at 2.36 Å) and 4 Hf at 3.08 Å [icosahedron]", "Ni2": "8 Ni (4 at 2.42 and 4 at 2.44 Å) and 4 Y at 3.08 Å [icosahedron]", "Ni3": "9 Ni at 2.36 to 2.74 Å, 2 Hf at 2.72 Å and 1 Y at 2.81 Å", "Ni4": "9 Ni (6 at 2.37 to 2.44 and 3 at 2.74 to 2.91 Å), 1 Hf at 2.67 Å and 2 Y at 2.79 Å", "Ni5": "8 Ni at 2.34 to 2.42 Å, 2 Hf at 3.03 Å and 2 Y at 3.13 Å [icosahedron]"}, "shortest_distances_of_other_pairs_Å": {"Y–Y": 3.91, "Hf–Hf": 3.91}, "lowest_mixture_of_other_formulas": [{"formula": "YNi5", "space_group": "P6/mmm", "share_of_atoms": 0.5, "formation_energy_eV_per_atom": -0.292, "structure_is_from": "the Materials Project"}, {"formula": "HfNi3", "space_group": "R-3m", "share_of_atoms": 0.333, "formation_energy_eV_per_atom": -0.498, "structure_is_from": "the Materials Project"}, {"formula": "Ni", "share_of_atoms": 0.167}], "energy_above_that_mixture_meV_per_atom": 34}, "structure": {"cell": {"a": 3.914, "b": 4.755, "c": 8.252}, "sites": [["Y", "1a", 0, 0, 0], ["Hf", "1g", 0, 0.5, 0.5], ["Ni", "1d", 0.5, 0, 0.5], ["Ni", "1f", 0.5, 0.5, 0], ["Ni", "2q", 0, 0, 0.3406], ["Ni", "2r", 0, 0.5, 0.1764], ["Ni", "4v", 0.5, 0.2543, 0.2572]], "relaxed_in": "r²SCAN", "before_relaxation": {"source": "a calculated one from the Alexandria database", "space_group": "Pmmm", "cell": {"a": 3.962, "b": 4.802, "c": 8.318}, "sites": [["Y", "1a", 0, 0, 0], ["Hf", "1g", 0, 0.5, 0.5], ["Ni", "1d", 0.5, 0, 0.5], ["Ni", "1f", 0.5, 0.5, 0], ["Ni", "2q", 0, 0, 0.3409], ["Ni", "2r", 0, 0.5, 0.1768], ["Ni", "4v", 0.5, 0.2542, 0.2571]]}}, "notes_on_the_results": {"notes": ["DFT often gives a metal weak moments that the real one lacks, so this one's may not be real."]}, "run_times": {"relaxation_and_ground_state": ["The learned potential PET-OMat, first guess at the structure, which DFT may not use (12 atoms): 7 s on 4 vCPUs (Intel Xeon).", "r²SCAN single point, 12 runs (12 atoms): from 12 s (72 k-points, spin-polarised) to 76 s (576 k-points) on 4 vCPUs, summing to 5.6 min.", "r²SCAN single point (12 atoms, 576 k-points, spin-polarised): 20 s on 16 vCPUs (AMD EPYC).", "r²SCAN relaxation, 2 runs (12 atoms, 5 steps): 19 s (252 k-points, spin-polarised) and 27 s (576 k-points) on 16 vCPUs.", "r²SCAN single point, 2 runs (12 atoms, 210 k-points, spin-polarised, light settings): 2.1 min each on 4 vCPUs (Intel Xeon).", "r²SCAN single point with band energies (12 atoms, 576 k-points, bands at 254 k-points, spin-polarised): 30 s on 16 vCPUs (AMD EPYC).", "r²SCAN single point with density of states (12 atoms, 120 k-points, 960-point k-mesh for the density of states, spin-polarised): 23 s on 16 vCPUs (AMD EPYC).", "r²SCAN+SOC single point with density of states (12 atoms, 120 k-points, 960-point k-mesh for the density of states): 63 s on 16 vCPUs (AMD EPYC).", "Together these used 88 vCPU-minutes."]}}